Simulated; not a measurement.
{"formula": "V5Ru3", "space_group": "Cmmm", "property": "Mössbauer parameters", "of": {"nucleus": "99Ru"}, "method": {"name": "r²SCAN", "program": "dft", "known_error": "In our tests its isomer shifts missed 11 measured ones by 0.06 mm/s on average, of a range of 1.9."}, "notes": ["The parameters are for atoms at rest. Velocities are for the γ ray of 89.4 keV. The coupling is eQVzz, for the excited level's tabulated quadrupole moment Q of +231 mb (Stone, IAEA, INDC(NDS)-0833, 2021). A site's number counts its element's sites in the structure's order.", "The hyperfine field rests on the calculated magnetic order, leaves out its orbital and dipolar parts, which can be as large, and isn't given as a value. In our tests on two oxides, with parallel spins, it was 0.9 and 2.9 times the measured one.", "The isomer shift is against Ru metal, from the density at the nucleus by a straight line that is fitted to the measured shifts of 11 sites. Four of those are complex ions, which we calculated in salts of our own choice. We haven't compared this nucleus's calculated couplings with measured ones.", "The gradients are those of the magnetic state, whose order, uneven filling of the orbitals or slight distortion can give a site a gradient or an asymmetry that the structure's symmetry forbids."], "caution": "The crystal's structure or ground state is in some doubt; see the notes after the results.", "structure": {"cell": {"a": 5.956, "b": 8.433, "c": 4.216}, "sites": [["V", "2a", 0, 0, 0], ["V", "4e", 0.25, 0.25, 0], ["V", "4h", 0.2441, 0, 0.5], ["Ru", "2b", 0.5, 0, 0], ["Ru", "4j", 0, 0.2518, 0.5]], "relaxed_in": "r²SCAN", "starting_structure": "a calculated one from the Alexandria database"}, "values": {"sites": {"Ru1": {"isomer_shift_mm_per_s": 0.15, "quadrupole_coupling_mm_per_s": -0.42, "Vzz_1e21_V_per_m2": -5.45, "asymmetry": 0.05, "Vzz_axis": "along a", "contact_hyperfine_field_T": null}, "Ru2": {"isomer_shift_mm_per_s": 0.17, "quadrupole_coupling_mm_per_s": 0.27, "Vzz_1e21_V_per_m2": 3.49, "asymmetry": 0.05, "Vzz_axis": "along a", "contact_hyperfine_field_T": null}}, "mean_isomer_shift_mm_per_s": 0.16}, "ground_state": {"method": "r²SCAN", "program": "dft", "energy_above_hull_meV_per_atom": 0, "magnetic_order": "ferrimagnetic", "kind_of_order_is_decided_in_this_method": false}, "notes_on_the_results": {"notes": ["At Ru1 the calculation gives a contact hyperfine field of −1.8 T, counted as positive along the crystal's net spin moment.", "At Ru2 the calculation gives a contact hyperfine field of −1.0 T, counted as positive along the crystal's net spin moment.", "By Löwdin's projections, Ru1's d orbitals hold 7.33 electrons, and dxy + dx²−y² − (dxz + dyz)/2 − dz² is −0.04, with z along the axis of Vzz; Ru2's d orbitals hold 7.34 electrons, and dxy + dx²−y² − (dxz + dyz)/2 − dz² is +0.03, with z along the axis of Vzz. These counts move charge from anions to cations, so they compare only between sites with like neighbours, and to about 0.03 electron. A positive imbalance makes Vzz more positive, but uneven p orbitals, which aren't counted, often outweigh it.", "The remaining notes are on the crystal's structure and ground state.", "The magnetic order is undecided, since the lowest states are too close to rank with confidence. DFT often gives a metal weak moments that the real one lacks, so this one's may not be real."]}, "run_times": {"this_property": ["r²SCAN single point with electric field gradients, 2 runs (8 atoms, spin-polarised): 57 s (1,728 k-points) and 90 s (3,920 k-points) on 16 vCPUs (AMD EPYC).", "r²SCAN single point (8 atoms, 900 k-points, spin-polarised): 61 s on 16 vCPUs (AMD EPYC).", "Together these used 55 vCPU-minutes."]}}